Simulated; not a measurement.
{"step": "HfH(cyclo[CCHCHCHCH])Cp(NH)Cl* → HfHCp(NH)Cl* + cyclo[CCHCHCHCH]*", "abbreviations": {"Cp": "cyclopentadienyl, C5H5"}, "face": "HfN(100)", "about": "Part of a network of reactions for the thermal atomic layer deposition of HfN on itself. The slab was cut from the crystal at rev-vdW-DF2's lattice (a = 4.529 Å), and is 6.9 Å thick, with its lowest 50% of atoms held and Hf and N outermost. In rev-vdW-DF2 it had the lowest surface energy of 6 endings with the film's own formula, of 6 low-index faces that aren't polar, each in its smallest cell. In rev-vdW-DF2's tests of this slab with Cl, CO and an adatom, a finer k-mesh than the energies' moved an energy of adsorption by up to 0.02 eV (1.1%), a wider cell (where the site was the same) by 0.01 eV (0.6%), and more held layers by 0.07 eV (3.0%), where the percentages are of those energies' mean size. Its low work function can bring the program's warning of density in the vacuum, but 7.5 Å more vacuum moved the energies of NH₃, NH₂ and Br by at most 0.001 eV (0.1% of their binding). Vibrations are taken on a rigid slab, so by the reduced mass the stretch of a bond to one of its N, other than H's, can be a quarter or more too low.", "method": "Plane-wave PAW DFT in our DFT code. rev-vdW-DF2 made the structures and vibrations, from starts that learned potentials proposed, and r²SCAN+rVV10, optB88-vdW and RPBE are single points on those structures. optB88-vdW is close kin to rev-vdW-DF2, so their agreement shows little, and RPBE has no dispersion, so it binds large fragments too weakly. A star marks what is adsorbed. Each fragment is alone in its cell on a clean face, where a film that grows is crowded and rough. Energies are electronic, with no zero-point energy unless they say so. The slab is Hf60N60, with its lowest 60 atoms held, in a cell of 1.54 nm² by 25 Å, with a dipole correction. Its k-mesh is 2×2 shifted for structures and 3×3 shifted for energies, which are extrapolated from a Gaussian smearing of 0.2 eV. Each energy had a search for lower electronic states. rev-vdW-DF2's also tested for a magnet, and the other methods have spin only where it found one. Wavenumbers are with the slab held still, so by the reduced mass the stretch of a bond to one of its atoms is too low, by up to about half where that atom is much the lighter. Reactants and products are each at their lowest found, and apart, from runs that aren't among those timed here. Atoms count as bonded within 1.22 times the sum of their covalent radii plus 0.1 Å, and hollows of different stacking aren't told apart.", "search": "The learned potential PET-MAD began 64 scans, and refined the lowest, which it also tried at 24 other places. Another learned potential climbed from 32 copies of the lowest tops. DFT tried 2 of the lowest paths, and a lower one may exist. Moves between sites and conformers are taken to be faster than the step. One calculator jumped between all these structures, which is the likely cause of any warning on its trajectory's energy.", "known_errors": ["Against 15 barriers of small molecules on Ru, Rh, Ir and NiAl, derived from measurements (three are those of functionals that match molecular beams, one of them RPBE), the mean absolute error was 0.41 eV (46% of the mean size) in rev-vdW-DF2, 0.50 (55%) in r²SCAN+rVV10, 0.35 (39%) in optB88-vdW and 0.16 (18%) in RPBE. On average rev-vdW-DF2 put the 7 from the gas 0.56 eV (77%) too low, the 5 splittings on the surface 0.29 eV (31%) too low and the 3 recombinations 0.28 eV (22%) too high. In rev-vdW-DF2, 29 differences between them of over 0.2 eV (0.87 on average) were 58% off, and 86% had the right sign. So rev-vdW-DF2 missed our pass mark (0.2 eV and 25%, with differences under 50% off and 85% right in sign). RPBE met it. Trends between faces are barely tested. No measured case had a halogen, a precursor or a large ligand, or was on Mo or a silicide.", "In all 26 whole reactions that were checked against tabulated enthalpies (of metal halides, carbonyls and RuO₄), all four methods put the way from the gaseous precursor to the film too far uphill, by a mean 1.6 to 1.9 eV a molecule (47% to 57% of the mean size). Their spread doesn't show this error, and how it's shared among the steps is unknown.", "A random 162 steps were searched again on PET-MAD alone, about three times as hard and from another seed. In rev-vdW-DF2 its top was over 0.1 eV lower (about 14% of a typical barrier) in 24, and that much higher in 11. Only 10 of the lower ones were converged saddles that lead to the products, and those were at most 0.5 eV lower.", "As a test of the program alone, VASP made r²SCAN+rVV10 single points on the same structures for 1099 steps of smaller fragments without spin. Its barriers differed from our DFT code's by a mean 0.004 eV (0.6% of their mean size), and by at most 0.03."], "outcome": "The top is a saddle that was converged on DFT's forces, with a negative curvature along its mode. DFT relaxations from its two sides gave the structures before and after it. Those could stop at 0.05 eV/Å, so either may be a shelf and no true minimum.", "top_above_the_reactants_eV": {"rev-vdW-DF2": 1.72, "r²SCAN+rVV10": 1.74, "optB88-vdW": 1.72, "RPBE": 1.76, "range": "0.04 eV, 2% of their mean size (0.02 eV without RPBE)"}, "reaction_energy_eV": {"rev-vdW-DF2": 0.59, "r²SCAN+rVV10": 0.54, "optB88-vdW": 0.58, "RPBE": 0.57, "range": "0.05 eV, 9% of their mean size (0.05 eV without RPBE)", "signs": "agree"}, "rates": {"about": "By transition-state theory, at kT/h over the highest in free energy of the top and the two sides, with no tunnelling, diffusion or count of equivalent paths. Where two fragments meet, a constant is per site, and is to be multiplied by both coverages. The adsorbate's atoms vibrate harmonically on a rigid slab, with imaginary modes and those under 50 cm⁻¹ raised to that, which understates the entropy of what is loosely bound.", "°C": [200, 300, 400], "forward": {"rev-vdW-DF2_zero_point_change_to_the_top_eV": 0.01, "rev-vdW-DF2_prefactor_over_the_top_at_300_°C_per_s": "3.7e+12", "log10_rate_constant_per_s": {"rev-vdW-DF2": [-5.8, -2.6, -0.3], "r²SCAN+rVV10": [-6.1, -2.8, -0.5], "optB88-vdW": [-5.9, -2.6, -0.4], "RPBE": [-6.3, -3.0, -0.6], "range": [0.5, 0.4, 0.3], "range_without_RPBE": [0.3, 0.2, 0.2]}}, "backward": {"rev-vdW-DF2_zero_point_change_to_the_top_eV": 0.05, "rev-vdW-DF2_prefactor_over_the_top_at_300_°C_per_s": "2.4e+12", "log10_rate_constant_per_s": {"rev-vdW-DF2": [-0.2, 2.0, 3.5], "r²SCAN+rVV10": [-0.9, 1.4, 3.0], "optB88-vdW": [-0.3, 1.9, 3.4], "RPBE": [-0.8, 1.5, 3.1], "range": [0.7, 0.6, 0.5], "range_without_RPBE": [0.7, 0.6, 0.5]}}}, "in_rev-vdW-DF2": {"apart": {"HfH(cyclo[CCHCHCHCH])Cp(NH)Cl*": "Hf to 4 Hf and 1 N; C to 1 Hf (×2); Cl to 1 Hf; H to 1 Hf; N to 1 Hf", "HfHCp(NH)Cl*": "Hf to 4 Hf and 1 N; Cl to 1 Hf; H to 1 Hf; N to 1 Hf", "cyclo[CCHCHCHCH]*": "C to 1 Hf (×3)"}, "along_the_path": {"before": {"eV_against_the_top_on_the_structures_mesh": -1.71, "parting_Hf1–C12_Å": 2.38, "bonded": "Hf to 4 Hf and 1 N; C to 1 Hf (×2); Cl to 1 Hf; H to 1 Hf; N to 1 Hf"}, "top": {"eV_against_the_top_on_the_structures_mesh": 0.0, "parting_Hf1–C12_Å": 4.38, "bonded": "Hf to 4 Hf and 1 N; C to 1 Hf (×2); C to 2 Hf; Cl to 1 Hf; H to 1 Hf; N to 1 Hf"}, "after": {"eV_against_the_top_on_the_structures_mesh": -1.18, "parting_Hf1–C12_Å": 5.48, "bonded": "Hf to 4 Hf and 1 N; C to 2 Hf; C to 1 Hf (×4); Cl to 1 Hf; H to 1 Hf; N to 1 Hf"}}, "at_the_top": {"bonds_to_the_slab_Å": {"Hf1–N(s)": [2.38], "Hf1–Hf(s)": [3.18, 3.36, 3.45, 3.55], "C12–Hf(s)": [2.35], "C13–Hf(s)": [2.57, 2.84], "C15–Hf(s)": [2.52], "Cl21–Hf(s)": [2.55], "H22–Hf(s)": [1.93], "N23–Hf(s)": [2.08]}, "own_bonds_Å": {"Hf1–C2": 2.52, "Hf1–C4": 2.54, "C2–C4": 1.42, "Hf1–C6": 2.54, "C4–C6": 1.42, "Hf1–C8": 2.53, "C6–C8": 1.41, "Hf1–C10": 2.5, "C2–C10": 1.43, "C8–C10": 1.42, "C12–C13": 1.43, "C13–C15": 1.45, "C15–C17": 1.43, "C12–C19": 1.45, "C17–C19": 1.4, "Hf1–Cl21": 2.61, "Hf1–H22": 1.87, "Hf1–N23": 2.0}, "bader_charge_e": -2.03, "bader_charges_e": {"Hf1": 2.01, "C2": -0.16, "C4": -0.16, "C6": -0.14, "C8": -0.13, "C10": -0.15, "C12": -0.45, "C13": -0.23, "C15": -0.27, "C17": -0.15, "C19": -0.13, "Cl21": -0.72, "N23": -1.4}, "work_function_eV": {"clean": 2.87, "with_it": 3.45}, "d_band_centre_of_the_bonded_atoms_when_clean_eV": 1.44, "largest_move_of_a_slab_atom_Å": 0.35, "wavenumbers_cm-1": "31 40 59 69 75 82 101 103 126 147 181 212 213 243 262 266 269 275 306 371 480 514 579 593 604 606 621 689 707 723 778 779 794 800 804 808 833 834 837 879 898 983 989 1002 1018 1038 1053 1063 1073 1127 1135 1250 1251 1262 1289 1363 1364 1371 1376 1425 1437 1830 3033 3050 3068 3107 3122 3132 3140 3146 3159 3448", "structure_Å": "Hf1 0.00 0.00 2.48; C2 -0.65 1.69 4.23; H3 -1.03 2.65 3.89; C4 -1.43 0.54 4.50; H5 -2.51 0.46 4.40; C6 -0.55 -0.50 4.91; H7 -0.84 -1.51 5.18; C8 0.77 0.01 4.89; H9 1.67 -0.54 5.14; C10 0.72 1.36 4.45; H11 1.57 2.02 4.30; C12 2.91 3.27 2.21; C13 3.83 4.35 2.27; H14 4.92 4.26 2.29; C15 3.16 5.62 2.46; H16 3.62 6.54 2.84; C17 1.78 5.29 2.63; H18 1.00 6.00 2.93; C19 1.64 3.90 2.50; H20 0.68 3.39 2.61; Cl21 -1.58 -2.08 2.46; H22 0.68 1.65 1.91; N23 1.71 -1.01 2.19; H24 2.38 -1.32 2.89; Hf(s) -1.35 -1.89 -0.08; Hf(s) 1.05 2.09 0.06; Hf(s) 1.82 -1.09 0.11; Hf(s) -2.11 1.29 -0.07; N(s) -0.15 0.06 0.11; Hf(s) 4.05 2.85 0.20; Hf(s) 3.36 5.94 -0.03"}}, "notes": ["Whatever has over nine atoms other than H is in a wider cell than the rest. Each energy is taken against its own cell's clean slab."], "doubts": ["Some of these results are doubtful; see the notes after them."], "notes_on_the_results": {"doubts": ["On a rigid slab the saddle has no imaginary mode, so its lowest one is left out of the rates."]}, "run_times": ["a search for a fragment's poses with the learned potential PET-MAD (144 atoms): 1,897 s on 16 vCPUs (Intel Xeon).", "a search for a step's saddles with the learned potential PET-MAD (144 atoms): 8,217 s on 16 vCPUs (Intel Xeon).", "rev-vdW-DF2 search for a saddle and its ends in our DFT code, with the learned potential PET-MAD choosing the steps, 2 runs (144 atoms): 1,637 to 8,406 s each on 16 vCPUs (AMD EPYC).", "rev-vdW-DF2 relaxation of a slab in our DFT code (120 atoms): 125 s on 16 vCPUs (AMD EPYC).", "a run of our DFT code that needed more memory, 2 runs (120 to 144 atoms): 899 to 1,107 s each on 16 vCPUs (Intel Xeon).", "rev-vdW-DF2 single point on a slab in our DFT code, with a search for lower electronic states, 2 runs (120 to 144 atoms): 675 to 928 s each on 32 vCPUs (AMD EPYC).", "r²SCAN+rVV10 single point on a slab in our DFT code, with a search for lower electronic states, 2 runs (120 to 144 atoms): 899 to 1,164 s each on 16 vCPUs (Intel Xeon).", "optB88-vdW single point on a slab in our DFT code, with a search for lower electronic states, 2 runs (120 to 144 atoms): 173 to 219 s each on 16 vCPUs (AMD EPYC).", "RPBE single point on a slab in our DFT code, with a search for lower electronic states, 2 runs (120 to 144 atoms): 156 to 162 s each on 16 vCPUs (AMD EPYC).", "rev-vdW-DF2 single point on a slab in our DFT code, with a search for lower electronic states (120 atoms): 70 s on 16 vCPUs (AMD EPYC).", "searches for saddles and their ends with a learned potential, and not DFT (144 atoms): 33 s on one shared H100.", "rev-vdW-DF2 force constants of an adsorbate by finite differences in our DFT code, 4 runs (144 atoms): 1,487 to 3,089 s each on 16 vCPUs (AMD EPYC, Intel Xeon)."]}